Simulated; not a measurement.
{"formula": "CoTi2S4", "space_group": "C2/m", "property": "electron–phonon coupling and superconductivity", "method": {"name": "An attempt at harmonic phonons and their coupling to the electrons by linear response in r²SCAN, without spin–orbit coupling, and then at the isotropic Eliashberg equations, with an assumed μ* of 0.13, the conventional value (arXiv:cond-mat/9604124), which we take at the phonons' root mean square energy", "program": "dft", "known_error": "In our tests on 39 superconductors it gave 0.3 to 5.5 times the measured transition temperature, and typically 1.3 times, on 20 its λ was typically 1.5 times the value inferred from experiment, and a few metals that hardly superconduct, or don't, got transitions of up to 12 K."}, "notes": ["Spin fluctuations are left out, and if they are strong here they would lower the transition, or remove it.", "The remaining notes are on the crystal's structure and ground state.", "Without a U, r²SCAN can turn an insulating sulfide or selenide with moments into a metal, as r²SCAN did GaV₄S₈ in our tests, though most such metals had no gap in HSE06 either.", "r²SCAN can give a metal moments that are too large, or that the real one lacks, and can choose the wrong order."], "caution": "Some of these results are doubtful; see the notes after them.", "values": {"electron_phonon_coupling_lambda": null, "superconducting_temperature_K": null}, "structure": {"cell": {"a": 12.762, "b": 3.414, "c": 5.906, "beta": 117.47}, "sites": [["Co", "2a", 0, 0, 0], ["Ti", "4i", 0.254, 0, 0.2432], ["S", "4i", 0.1195, 0, 0.7908], ["S", "4i", 0.375, 0, 0.7107]], "relaxed_in": "r²SCAN", "starting_structure": "a calculated one from the Materials Project"}, "ground_state": {"method": "r²SCAN", "program": "dft", "energy_above_hull_meV_per_atom": 0, "magnetic_order": "antiferromagnetic"}, "notes_on_the_results": {"notes": ["No value is given. The ground state has moments, which a run in PBEsol didn't keep, and this calculation is of the crystal without them.", "The run's numbers follow all the same. They may be far off.", "The DFT code relaxed the crystal again in r²SCAN, where its volume is 4.7% smaller. Linear response gave its harmonic phonons and their coupling to the electrons, on a mesh that stands for a supercell 11 Å wide. The electrons' smearing of 0.4 eV, with which the phonons were calculated, can hide a weak charge-density wave. For the sums over the Fermi surface, the phonons and their coupling were interpolated onto a much denser mesh.", "Coupling: λ = 0.54, with 0.70 states per eV per atom at r²SCAN's Fermi level. The density of states is averaged over much less than 0.1 eV, and a mean over that range differs from it. The phonons that couple have a logarithmic mean of 25.3 meV and a root mean square of 29.1 meV, so λ⟨ω²⟩ = 457 meV². That product goes inversely as the mass of the atoms that move, so it weighs light atoms most, and compares the strength of scattering only between crystals of like masses. The highest phonon is 50.0 meV.", "Phonons under 24.1 meV give half of λ. By wavevector, the 43% of the zone that couples most strongly gives half. The three lowest of the 21 branches give 25%. By the atoms that move, Co gives 0.10, Ti gives 0.19 and S gives 0.25.", "Transition: the isotropic Eliashberg equations give 2.8 K with an assumed repulsion of μ* = 0.13 at the phonons' root mean square energy, 4.4 K with 0.10 and 1.6 K with 0.16. McMillan's formula gives 3.1 K, and Allen and Dynes's 3.2 K.", "The anisotropic equations, which let the gap vary over the Fermi surface as it can in a clean crystal, and follow the density of states away from the Fermi level, give 3.9 K. At a quarter of that temperature, the middle 90% of the states at the Fermi level have gaps of 0.36 to 0.80 meV, a spread of 81% of their mean.", "The coupling makes the electrons 1 + λ = 1.54 times as heavy, and with that their heat capacity over the temperature is γ = 17.70 mJ/(mol K²) per formula unit. The bands alone give a plasma energy of E = 2.7 eV and a Fermi speed of v = 0.25 × 10⁶ m/s, in the mean over directions. Without defects, the London penetration depth is then ħc√(1 + λ)/E = 92 nm. Mitrović's fit gives a superconducting gap of Δ = 0.424 meV for the isotropic transition, and so a coherence length of ħv/(πΔ(1 + λ)) = 79 nm.", "With an eighth of the points on the mesh for the Fermi surface, λ comes out within 1%, and the transition within 0.1 K. The full mesh's density of states is within 3% of the converged one. The phonons' own mesh wasn't refined. At q = (0, 0, 0.5), q = (0.5, 0.5, 0) and q = (1, 0, −0.5) in the reciprocal axes of the cell that is given, where a distortion would double the primitive cell, the phonons are merely interpolated, so an instability there could be missed."]}, "run_times": {"this_property": ["r²SCAN single point (7 atoms, 80 k-points): 6 s on 4 vCPUs (AMD EPYC).", "r²SCAN single point (7 atoms, 972 k-points): 7 s on 16 vCPUs (AMD EPYC).", "r²SCAN relaxation (7 atoms, 384 k-points, 7 steps): 12 s on 16 vCPUs (AMD EPYC).", "r²SCAN DFPT electron–phonon coupling with its ground state, Boltzmann resistivity and Eliashberg equations (7 atoms, 324 k-points, 12-point q-mesh, 6,144-point fine k- and q-mesh): 49 min on 60 vCPUs (Intel Xeon).", "Together these used 49 vCPU-hours."]}}